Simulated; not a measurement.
{"formula": "ZnAl2Se2S2", "space_group": "C2", "property": "lattice thermal conductivity", "of": {"temperature_K": 600}, "method": {"name": "the phonons' Boltzmann equation with three-phonon, four-phonon and isotope scattering, and wave-like tunnelling between branches, on forces from r²SCAN", "program": "The DFT code, phono3py 4.13 and FourPhonon 1.3, with our own scripts for the force constants", "known_error": "In our test of r²SCAN near 300 K on 44 crystals that are bonded in three dimensions, it lay typically 13% above single crystals' measured values and 50% above polycrystals', and one in ten was off by a factor of 2."}, "notes": ["Se and S are ordered here on sites with like surroundings, over which a real sample may mix them at random. The conductivity is the ordered model's. Scattering by disorder is left out, so the disordered alloy's may be several times lower, above all where it mixes unlike masses.", "The conductivity is a mean over directions, for the perfect lattice as it is at 0 K, whether or not that survives to this temperature.", "The force constants were fitted to the forces in 206 randomly displaced supercells, with Born charges found by perturbation theory with r²SCAN.", "The strongest bonds set the cubic forces' share, which says little of a loosely held atom.", "The carriers' medians are weighted by the heat that each mode carries, and that of the free path needn't be the product of the other two. These medians follow whichever modes still carry the heat, so more scattering can raise them.", "Branches are counted from the lowest at each wavevector.", "The phonons' mesh has 1,638 wavevectors, and a listed mode's share of the heat is that of all its equivalent wavevectors together. The modes nearest Γ also stand for the longer waves that the mesh misses, so their shares, and those of the lowest frequencies, depend on the mesh.", "Tunnelling between branches is in the conductivity, and is left out of the shares of the heat and of the medians.", "Wavevectors q are in the reciprocal axes of the conventional cell.", "The remaining notes are on the crystal's structure and ground state.", "The gap in r²SCAN is typically 20 to 30% too narrow, by our tests."], "caution": "The crystal's structure or ground state is in some doubt; see the notes after the results.", "structure": {"cell": {"a": 7.628, "b": 10.602, "c": 5.439, "beta": 134.18}, "sites": [["Zn", "2a", 0, 0, 0], ["Al", "2a", 0, 0.4998, 0], ["Al", "2b", 0, 0.7402, 0.5], ["Se", "4c", 0.2345, 0.3641, 0.4903], ["S", "4c", 0.2372, 0.624, 0.9884]], "relaxed_in": "r²SCAN", "starting_structure": "a calculated one from the Materials Project"}, "values": {"conductivity_W_per_m_K": 5.0, "conductivity_by_axis_W_per_m_K": {"a": 4.4, "b": 5.7, "c": 4.8}, "principal_conductivities_W_per_m_K": [4.4, 5.0, 5.7], "isotopically_pure_conductivity_W_per_m_K": 5.1, "conductivity_in_100_nm_grains_W_per_m_K": 2.9, "conductivity_by_axis_within_one_100_nm_grain_W_per_m_K": {"a": 2.6, "b": 3.0, "c": 2.8}, "frequency_below_which_heat_is_carried_in_100_nm_grains_cm-1": {"50%": 56, "90%": 112}, "percent_of_heat_by_the_lowest_three_branches_in_100_nm_grains": 85, "lattice_thermal_diffusivity_mm2_per_s": 2.8, "isochoric_heat_capacity_MJ_per_m3_K": 1.78, "heat_carriers": {"median_free_path_nm": 68, "median_speed_km_per_s": 2.8, "median_lifetime_ps": 22, "percent_of_heat_capacity_that_carries_half_the_heat": 0.7}, "frequency_below_which_heat_is_carried_cm-1": {"50%": 43, "90%": 82}, "percent_of_heat_by_frequency_cm-1": {"0 to 20": 13, "20 to 40": 29, "40 to 60": 30, "60 to 80": 17, "80 to 100": 3, "100 to 120": 2, "120 to 140": 1, "over 140": 4}, "percent_of_heat_by_branch": {"1": 36, "2": 32, "3": 23, "4": 1, "5": 1, "6": 1, "7 to 21": 5}, "modes_that_carry_the_most_heat": [{"branch": 1, "at": "q = (1/9, 0, −1/13)", "equivalent_wavevectors": 2, "frequency_cm-1": 13, "speed_km_per_s": 3.1, "lifetime_ps": 240, "percent_of_heat": 2.5}, {"branch": 3, "at": "q = (0, 1/7, 0)", "equivalent_wavevectors": 2, "frequency_cm-1": 21, "speed_km_per_s": 4.6, "lifetime_ps": 120, "percent_of_heat": 2.3}, {"branch": 2, "at": "q = (0, 1/7, 0)", "equivalent_wavevectors": 2, "frequency_cm-1": 16, "speed_km_per_s": 3.4, "lifetime_ps": 190, "percent_of_heat": 2.0}, {"branch": 1, "at": "q = (0, 1/7, 0)", "equivalent_wavevectors": 2, "frequency_cm-1": 14, "speed_km_per_s": 3.4, "lifetime_ps": 180, "percent_of_heat": 2.0}, {"branch": 2, "at": "q = (0, 1/7, 1/13)", "equivalent_wavevectors": 4, "frequency_cm-1": 21, "speed_km_per_s": 2.8, "lifetime_ps": 94, "percent_of_heat": 1.6}, {"branch": 2, "at": "q = (1/9, 0, −1/13)", "equivalent_wavevectors": 2, "frequency_cm-1": 17, "speed_km_per_s": 3.3, "lifetime_ps": 120, "percent_of_heat": 1.6}, {"branch": 3, "at": "q = (1/9, 1/7, −1/13)", "equivalent_wavevectors": 4, "frequency_cm-1": 36, "speed_km_per_s": 5.2, "lifetime_ps": 30, "percent_of_heat": 1.5}, {"branch": 2, "at": "q = (1/9, 1/7, −1/13)", "equivalent_wavevectors": 4, "frequency_cm-1": 21, "speed_km_per_s": 3.6, "lifetime_ps": 59, "percent_of_heat": 1.5}], "heat_capacity_weighted_anharmonic_linewidth_percent_of_frequency": 2.0, "cubic_forces_at_classical_thermal_displacements_percent_of_harmonic": 24, "four_phonon_percent_of_heat_carrying_phonons_scattering": 12, "tunnelling_percent_of_conductivity": 2}, "ground_state": {"method": "r²SCAN", "program": "dft", "energy_above_hull_meV_per_atom": 9, "magnetic_order": "none"}, "notes_on_the_results": {"notes": ["The direction of the lowest principal value lies along a.", "The conductivity would be 15% higher without four-phonon scattering, and unchanged in the relaxation-time approximation.", "Our own correction for the longest sound waves, which phono3py's mesh samples poorly, gives 12% of the conductivity.", "The grains' walls are taken to scatter every phonon. The conductivity in grains includes 0.11 W/(m K) of tunnelling, which was calculated again with the walls' scattering added to the modes' widths. The values by axis within one grain include tunnelling.", "By the fitted force constants, the lowest optical mode at Γ is 91 cm⁻¹, with 49% of its kinetic energy on Se and 36% on Zn; and the lowest mode of the waves that double the cell, at q = (1/2, 1/2, 0), is 61 cm⁻¹, with 42% of its kinetic energy on Se, 29% on Zn, 16% on S and 13% on Al. A mode can be low because its atoms are heavy, so these shares needn't show which atom is held most loosely.", "A separate calculation of its harmonic spectrum, by frozen waves, found no imaginary mode at its own wavevectors.", "The remaining notes are on the crystal's structure and ground state.", "Learned potentials relaxed some other structures of this formula and put them higher, and DFT didn't calculate them, so one may still be lower."]}, "run_times": {"this_property": ["Drawing of randomly displaced supercells: 2 s on 4 vCPUs (AMD EPYC).", "r²SCAN single point, 54 runs: from 8 s (35 atoms, 12 k-points) to 15 s (35 atoms, 24 k-points) on 16 vCPUs (AMD EPYC), summing to 9.8 min.", "r²SCAN single point, 156 runs: from 10 s (21 atoms, 18 k-points) to 29 s (35 atoms, 9 k-points) on 4 vCPUs (AMD EPYC), summing to 48 min.", "r²SCAN DFPT permittivity and Born charges with their ground state (7 atoms, 75 k-points, further k-points of its own for the field's response): 25 s on 16 vCPUs (AMD EPYC).", "phono3py and FourPhonon, phonon Boltzmann transport with three-phonon scattering and randomly sampled four-phonon processes, after a fit of force constants to given forces (7 atoms, 1,638 three-phonon q-points): 9.4 min on 16 vCPUs (AMD EPYC).", "Together these used 8.4 vCPU-hours."]}}